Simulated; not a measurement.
{"formula": "Ba2InSbSe5", "space_group": "Cmc2_1", "property": "the gap in a hybrid whose share of exact exchange follows the crystal's screening", "method": {"name": "a dielectric-dependent hybrid, starting from the crystal as relaxed in r²SCAN+rVV10", "program": "dft", "run_in": "DD-r²SCANH with spin–orbit coupling", "in_general": "DD-r²SCANH is r²SCAN with a share 1/ε∞ of exact exchange at every range. Elements beyond Ni bring spin–orbit coupling, except beside some lanthanides. Zero-point motion, narrowing wide gaps by up to 1 eV, is omitted. Allowing for both, over 39 solids (Riemelmoser et al., 2026, Nat. Commun. 17, 8323) its mean error was 0.1 eV for gaps under 4.5 eV and 0.4 above. HSE06 rivals it only below 2 eV. The DFT code gives the permittivity and the levels, and our own scripts find the band edges among them.", "caveats": ["This hybrid has no fitted number, but its authors chose r²SCAN as its base by agreement with measured band gaps, and this crystal may have been among those compared."]}, "structure": {"cell": {"a": 4.304, "b": 19.022, "c": 13.157}, "sites": [["Ba", "4a", 0, 0.1134, 0], ["Ba", "4a", 0, 0.1297, 0.3788], ["In", "4a", 0, 0.4393, 0.2418], ["Sb", "4a", 0, 0.218, 0.6658], ["Se", "4a", 0, 0.0439, 0.6306], ["Se", "4a", 0, 0.2836, 0.0252], ["Se", "4a", 0, 0.3104, 0.3213], ["Se", "4a", 0, 0.3545, 0.687], ["Se", "4a", 0, 0.4963, 0.9121]], "relaxed_in": "r²SCAN+rVV10", "starting_structure": "a measured one from the Crystallography Open Database"}, "values": {"band_gap_by_DD-r²SCANH_in_eV": 1.7, "excess_of_the_least_direct_gap_over_the_band_gap_by_DD-r²SCANH_in_eV": 0.53, "electronic_permittivity_by_r²SCAN": 7.64}, "notes_on_the_results": {"notes": ["The DFT code calculated the crystal as relaxed in r²SCAN+rVV10, with no atom moved, in the dielectric-dependent hybrid DD-r²SCANH, which here is r²SCAN with 13.1% exact exchange at every range.", "That share is the inverse of the electronic permittivity, which by perturbation theory in r²SCAN is 7.64, the mean of the principal values 6.88, 7.12 and 8.92.", "Band gap in DD-r²SCANH, with spin–orbit coupling: 1.70 eV, indirect, from a point near k = (0.27, 0.95, 0.01) to Γ. The least direct gap is 2.23 eV, at Γ. Without the coupling the band gap is 1.73 eV. The change that the coupling makes was found on a coarser k-mesh. Here k is in the reciprocal axes of the conventional cell."]}, "run_times": {"this_calculation": ["r²SCAN DFPT permittivity and Born charges with their ground state (18 atoms, 40 k-points, further k-points of its own for the field's response): 2.2 min on 16 vCPUs (AMD EPYC).", "r²SCAN-based global hybrid single point with band energies (18 atoms, 40 k-points, bands at 5 k-points): 3.8 min on 32 vCPUs (AMD EPYC).", "r²SCAN-based global hybrid single point with band energies (18 atoms, 10 k-points, bands at 6 k-points): 2.7 min on 16 vCPUs (AMD EPYC).", "r²SCAN+SOC single point with band energies (18 atoms, 10 k-points, with a search for the band edges over many further k-points): 36 s on 16 vCPUs (Intel Xeon).", "r²SCAN-based global hybrid+SOC single point with band energies (18 atoms, 10 k-points, bands at 1 k-point): 13 min on 32 vCPUs (AMD EPYC).", "Together these used 10 vCPU-hours."]}}